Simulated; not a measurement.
{"formula": "MgAu3", "space_group": "P6_3/mmc", "property": "optical response and colour of a metal", "method": {"name": "r²SCAN", "program": "dft", "known_error": "In our tests on 21 metals, its reflectance near 633 nm missed the measured one by 4 percentage points in the median, but by 19 to 28 in copper, TiN and AuAl₂, and in an earlier test by 38 in VN."}, "notes": ["The spectrum is that of independent particles, without local fields or spin–orbit coupling. The free electrons' damping isn't calculated, but taken as 0.1 eV. The transitions between bands are smeared by 0.1 eV, and their lifetimes, which would smooth peaks and dips, are left out.", "A reflectance is a flat surface's at normal incidence, and the colour is that of its mirror reflection in daylight. They and ε are means over polarisations. The film is free-standing and has that mean ε, and the sunlight is AM1.5G. The sphere is far smaller than the wavelength, and a value for a range is a mean over photon energy.", "r²SCAN puts the filled d bands of Au too high, so any transitions from them begin too low, in a true metal by some tenths of an eV.", "The lowest plasmon is taken as the first energy at which ε₁ rises through zero with an ε₂ under 2, or under 5 if that zero is sharp."], "structure": {"cell": {"a": 5.795, "c": 4.759}, "sites": [["Mg", "2c", "1/3", "2/3", 0.25], ["Au", "6h", 0.8318, 0.6636, 0.25]], "relaxed_in": "r²SCAN", "starting_structure": "a calculated one from the Materials Project"}, "values": {"unscreened_plasma_energy_of_free_electrons_eV": 7.44, "least_unscreened_plasma_energy_over_polarisations_eV": 7.05, "polarisation_of_plasmon_and_onset": "along c", "lowest_plasmon_eV": null, "interband_onset_eV": null, "reflectance_percent": {"450 nm": 55, "550 nm": 80, "633 nm": 86, "650 nm": 87}, "permittivity_at_633_nm": {"ε1": -17, "ε2": 6.4}, "interband_ε2": {"0.5 eV": 87, "0.75 eV": 63, "1 eV": 41, "1.25 eV": 18, "1.5 eV": 11, "2 eV": 5.6, "3 eV": 7.0, "5 eV": 4.2}, "plasmonic_quality_−ε1/ε2_at_633_nm": 2.7, "colour_CIELAB": {"L*": 91, "a*": -2, "b*": 19, "C*": 19}, "sunlight_absorbed_by_an_opaque_piece_percent": 19, "daylight_through_a_10_nm_film_percent": 44, "width_of_hyperbolic_range_eV": 0.0, "absorption_of_a_small_sphere_in_water_um2_per_um3": {"400 to 700 nm": 26, "700 to 1350 nm": 1.4}, "mean_interband_ε2_from_800_to_2500_nm": 41}, "ground_state": {"method": "r²SCAN", "program": "dft", "energy_above_hull_meV_per_atom": 6, "magnetic_order": "none"}, "notes_on_the_results": {"notes": ["The free electrons' plasma energy is 7.44 eV (7.0 across c and 8.2 along c). The plasmon is given for light polarised along c, where the crystal conducts best. That polarisation's ε₁ first rises through zero at 6.67 eV, but with an ε₂ of 3.2 that is too damped to count as a plasmon. With such a loss a zero counts only if its width is under a fifth of its energy, and this one's width is more than that energy. That polarisation has no plasmon up to 22 eV.", "Up to 8 eV, the mean ε₂ of the transitions between bands has a local peak of 7.2 at 2.9 eV. For light polarised along c, the ε₂ of the transitions between bands is already over 1 at 0.3 eV, the lowest energy that is looked at, so no onset is given.", "The absorption of a small sphere of it in water has no strong, clear peak between 0.5 and 5 eV, but rises to 97 μm² per μm³ by 5 eV. The sphere's plasmon needs ε₁ near −3.5 and a small ε₂.", "From 6.86 eV to 7.24 eV, ε₁ is negative for one polarisation and positive for another, and that is the widest of several such stretches. But to count as hyperbolic it has to be larger in size than ε₂ in both, and no such range is 0.05 eV wide. Within that stretch it comes nearest at 7.04 eV, where ε is −0.07 + 3.4i across c and 0.11 + 3.1i along c.", "The remaining notes are on the crystal's structure and ground state.", "The crystal lies 6 meV per atom above another structure of this formula, one from the Materials Project in space group Cmcm."]}, "run_times": {"this_property": ["r²SCAN single point with independent-particle optics (8 atoms, 576 k-points, 110 bands, k·p interpolation between the k-points): 70 s on 4 vCPUs (Intel Xeon)."]}}